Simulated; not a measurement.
{"formula": "Li2TlTaS4", "space_group": "I-42m", "property": "refractive index and optical absorption", "method": {"name": "r²SCAN by independent particles, moved to HSE06's gap, without excitons, local fields, phonons or spin–orbit coupling", "program": "dft", "known_error": "In our tests on 54 crystals with direct gaps over 1.2 eV, it missed the refractive index measured below the gap by 3% on average, while Abbe numbers were about a quarter too high, and absorption near the edge was often only half the measured."}, "notes": ["The onsets share the error of HSE06's gap. In our tests on 150 semiconductors to which it gave 1 to 4 eV, HSE06 missed the measured gap by 0.3 eV on average, and was up to about 1 eV too narrow in ionic ones.", "Coordinates of k are in the reciprocal axes of the conventional cell.", "The remaining notes are on the crystal's structure and ground state.", "The gap in r²SCAN is typically 20 to 30% too narrow, by our tests."], "caution": "Some of these results are doubtful; see the notes after them.", "structure": {"cell": {"a": 6.702, "c": 8.522}, "sites": [["Li", "4d", 0, 0.5, 0.25], ["Tl", "2a", 0, 0, 0], ["Ta", "2b", 0, 0, 0.5], ["S", "8i", 0.1951, 0.1951, 0.3437]], "relaxed_in": "r²SCAN", "starting_structure": "a calculated one from the Alexandria database"}, "values": {"refractive_index_at_long_wavelengths": 2.39, "electronic_permittivity": 5.72, "refractive_index_at_589_nm": 2.6, "refractive_index_at_589_nm_by_polarisation": {"across c": 2.64, "along c": 2.51}, "birefringence_at_long_wavelengths": 0.063, "birefringence_at_589_nm": 0.129, "abbe_number": 7.1, "onset_of_direct_absorption_at_1_per_μm_eV": 2.83, "onset_above_band_gap_eV": 0.0, "onset_of_direct_absorption_at_10_per_μm_eV": 2.95, "direct_absorption_at_589_nm_per_μm": 0, "efficiency_of_an_ideal_solar_cell_0.5_μm_thick_by_direct_absorption_percent": 6.6}, "ground_state": {"method": "r²SCAN", "program": "dft", "energy_above_hull_meV_per_atom": 34, "magnetic_order": "none"}, "notes_on_the_results": {"notes": ["Every transition is moved up by 0.48 eV, which makes the least direct gap 2.83 eV, as in HSE06. That is also its band gap.", "The transition across r²SCAN's least direct gap, at the zone-boundary point k = (0.5, 0, 0.5), is allowed: its Kane energy 2|p|²/m is 1.78 eV, as a mean over polarisations (2.4 across c and 0.45 along c).", "The polarisations' onsets lie close together: their spread, from where one reaches 1 per μm to where all do, is 0.02 eV.", "Up to 10 eV, the mean ε₂, smoothed by 0.1 eV, has peaks of 5.8 at 4.3 eV, 7.9 at 4.9 eV and 8.7 at 6.4 eV.", "Sunlight (AM1.5G) offers 2.9 mA/cm² above the band gap of 2.83 eV, of which a film 500 nm thick on a mirror, with no reflection at its front, absorbs 2.8. With only the radiative loss of a perfect absorber with that gap, a film's efficiency would be 6.6%.", "Spin–orbit coupling, which is left out, narrows the least direct gap by 0.06 eV, and may move the onsets by as much."]}, "run_times": {"this_property": ["HSE06 single point with band energies (8 atoms, 75 k-points, bands at 5 k-points): 17 s on 16 vCPUs (Intel Xeon).", "r²SCAN single point with independent-particle optics (8 atoms, 5×5×5 k-mesh, 69 bands, k·p interpolation between the k-points): 35 s on 4 vCPUs (Intel Xeon).", "r²SCAN single point with independent-particle optics (8 atoms, 5×5×5 k-mesh, 1 k-point for the optics, 20 empty bands): 12 s on 4 vCPUs (Intel Xeon).", "Together these used 7.7 vCPU-minutes."]}}